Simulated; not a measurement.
{"material": "amorphous SiO₂/largely crystalline HfO₂ with an oxide layer of 75% Rb and 25% Ga", "family": "dipole layers between amorphous silica and largely crystalline hafnia", "design": {"dopant": "Ga", "codopant": "Rb", "share": 75}, "added_cations_1e14_per_cm2": {"Ga": 1.81, "Rb": 5.44}, "method": "Learned potentials made this structure. NEP89 quenched the two films, and PET-MAD relaxed them, and then, with every mass set to 25 u, melted the middle of the stack at 5000 K, held it at 3200 K for 4.5 ps, cooled it to 1400 K in 9 ps and then to 100 K, and relaxed it. r²SCAN at 500 eV (PAW, Γ point, dipole correction) then relaxed it for up to 12 steps, towards 0.12 eV/Å. Atoms tagged 0 stayed where the potentials put them, and those tagged 2 moved as one body. The undoped stacks' and crystalline oxides' values were calculated beforehand in the DFT code, with the same PAW files. A threshold shift is the vacuum step of a blank, which is the same stack with a layer of HfO₂, less this stack's.", "check_against_measurements": "This method missed its check: for six elements, differences between mean shifts were 0.32 V off, where 0.25 was allowed and predicting no change gives 0.44. That supports a large change's direction, and not its size. The other quantities are unchecked. No measured shift was compared for Ga. No measured shift was compared for Rb.", "limits": "There is no silicon channel, gate metal or fixed charge, and the layer was put at the interface by hand. The potentials have no explicit long-range electrostatics. PET-MAD's energies favour large dipoles more than r²SCAN's do, so it probably exaggerates differences between layers. The slab's free faces can set its gap. The melt's height is fixed by an assumed volume for each oxide, which the added thickness mostly repeats.", "note": "This is one small glass. Its step scatters from glass to glass by 0.6 to 1.2 V, depending on the layer, so only the mean of many is a prediction. A state's shares are as the DFT code divides it among the atoms, and another division would give other shares.", "zero_of_the_shifts": "The blank only adds HfO₂ to HfO₂, which should shift nothing, yet its vacuum step lies 0.26 ± 0.05 V from that of the stack with no layer, for an unknown cause. So the zero of these shifts is unsure by about that much, and those from the blank were mostly more negative than the measured ones.", "threshold_shift_of_all_cells_V": {"mean": -1.394, "standard_error": 0.114, "cells": 125, "mean_from_the_stack_with_no_layer": -1.127}, "r2SCAN": {"vacuum_step_hafnia_less_silica_eV": -0.313, "slab_gap_eV": 3.568, "highest_filled_state_shares": {"Si": 0.02, "O": 0.96, "Hf": 0.01, "Rb": 0.01, "Ga": 0.0}, "lowest_empty_state_shares": {"Si": 0.0, "O": 0.4, "Hf": 0.59, "Rb": 0.0, "Ga": 0.0}, "threshold_shift_V": -1.829, "largest_force_left_eV_per_angstrom": 0.068, "dopants": {"Ga": {"effective_coordination_number": 3.88, "oxygen_bond_angstrom": 1.852, "share_of_its_oxygens_on_Si": 0.5, "share_of_its_oxygens_on_Hf": 0.5}, "Rb": {"effective_coordination_number": 6.46, "oxygen_bond_angstrom": 2.969, "share_of_its_oxygens_on_Si": 0.64, "share_of_its_oxygens_on_Hf": 0.48}}, "Si_O_Si_bridges": 43, "oxygens_on_one_Si": 10, "O_O_bonds": 0}, "structure_from_the_learned_potentials": {"cell_angstrom": [10.5, 10.5, 29.0], "elements": "Si Si O O O Si O Si Si O O Si O O Si O O O O O O Si O O Si Si Si Si O O O Si O O O O Si O Si O O O O O Si O O O Si O O Si O Si O O Si O O O Si O Si O O O O O Si O Si O Hf O Hf O O O O O O O O O Hf Hf Hf Hf O O O O O O O Hf Hf Hf O O O O O Hf Hf O O O O Hf O Hf O O O Hf O Hf Hf O Hf O O Hf O O O O Hf Hf Hf O Hf O O O O O Hf O Hf O O O O O Rb O O Rb O Rb Ga Rb Rb Ga O Rb", "tags": "11010011101110000100101101000010011000100000001101111100010111110011101111111111112121212122211211222122222122221212212212121221212111212111122211111111111111", "positions_angstrom": [[7.424, 4.661, 12.95], [5.714, 7.513, 9.406], [6.332, 1.3, 5.116], [1.141, 3.467, 11.342], [5.314, 8.679, 8.323], [4.929, 1.329, 5.97], [6.342, 2.248, 9.924], [7.653, 3.185, 10.25], [2.726, 2.151, 14.45], [9.841, 3.925, 6.843], [3.741, 2.793, 10.618], [6.656, 0.243, 12.666], [0.313, 6.904, 12.622], [1.359, 10.039, 5.362], [8.41, 9.022, 7.31], [3.289, 8.158, 5.543], [5.456, 6.79, 6.339], [7.184, 4.214, 11.396], [3.045, 9.826, 7.555], [9.927, 9.384, 6.881], [4.458, 6.654, 9.934], [8.284, 3.799, 7.305], [0.73, 1.005, 10.838], [9.237, 2.052, 15.486], [10.483, 0.13, 6.008], [9.236, 7.305, 12.645], [7.74, 1.018, 5.89], [6.879, 6.454, 7.034], [4.402, 2.863, 6.05], [0.426, 1.409, 6.878], [10.189, 1.448, 13.176], [3.821, 6.833, 6.322], [3.861, 0.31, 5.279], [4.359, 0.286, 9.793], [8.593, 3.676, 13.562], [8.003, 7.577, 6.705], [0.567, 2.962, 7.269], [3.082, 6.84, 7.8], [0.208, 2.506, 10.41], [7.867, 2.301, 6.877], [8.279, 9.181, 8.902], [9.19, 0.723, 5.137], [6.716, 6.516, 8.653], [3.444, 5.372, 5.695], [4.472, 10.071, 8.329], [1.948, 3.514, 6.695], [9.095, 2.521, 10.687], [1.181, 9.697, 12.659], [2.856, 9.693, 5.925], [8.146, 6.137, 12.912], [5.386, 1.1, 12.027], [3.457, 5.771, 8.994], [6.418, 8.224, 10.639], [8.905, 2.104, 13.911], [8.104, 3.951, 8.896], [0.556, 2.949, 8.887], [3.469, 4.04, 6.645], [9.238, 8.347, 13.913], [7.447, 10.14, 6.672], [6.15, 9.567, 13.562], [4.938, 1.662, 10.589], [2.344, 1.547, 12.947], [2.687, 3.975, 11.159], [3.376, 4.741, 12.381], [3.98, 4.497, 8.15], [5.157, 0.792, 7.503], [2.399, 5.158, 10.009], [7.63, 10.361, 11.336], [0.994, 0.787, 12.478], [7.414, 4.981, 6.609], [7.85, 9.008, 10.512], [8.956, 8.043, 11.182], [7.674, 4.065, 19.473], [2.099, 5.311, 19.742], [7.703, 0.773, 19.847], [4.194, 3.953, 19.203], [2.761, 0.059, 19.824], [9.013, 2.576, 20.03], [0.974, 7.184, 17.9], [3.356, 1.954, 17.812], [6.277, 5.536, 19.69], [9.501, 0.015, 20.145], [2.395, 9.552, 23.876], [4.304, 2.57, 14.58], [2.392, 2.868, 22.35], [9.416, 2.303, 17.421], [5.892, 8.117, 22.356], [7.601, 7.207, 19.586], [4.143, 6.713, 21.87], [6.19, 2.584, 20.18], [9.394, 9.548, 23.88], [7.642, 9.235, 22.063], [2.392, 1.492, 23.822], [9.462, 7.918, 20.259], [5.447, 0.184, 19.383], [4.145, 0.202, 23.447], [2.712, 7.171, 16.69], [0.874, 0.738, 19.943], [2.393, 6.742, 23.825], [0.643, 9.235, 22.06], [0.646, 6.714, 21.869], [5.761, 8.085, 20.254], [0.643, 3.985, 22.057], [5.893, 2.869, 22.35], [7.644, 0.201, 23.448], [2.391, 4.3, 23.876], [7.641, 6.715, 21.869], [2.616, 5.176, 16.948], [4.142, 1.464, 21.866], [7.643, 5.452, 23.449], [0.645, 1.463, 21.864], [9.393, 2.868, 22.35], [8.07, 0.881, 17.957], [5.894, 4.296, 23.879], [2.181, 2.501, 20.194], [4.143, 5.452, 23.451], [7.644, 1.464, 21.865], [3.998, 4.619, 14.258], [0.644, 5.451, 23.448], [9.394, 6.739, 23.823], [4.039, 9.019, 19.322], [4.143, 3.986, 22.062], [2.559, 7.924, 20.28], [9.393, 8.118, 22.354], [4.13, 7.125, 18.298], [4.146, 9.238, 22.059], [9.393, 1.488, 23.818], [3.221, 9.354, 17.412], [2.394, 8.118, 22.353], [4.213, 1.831, 19.67], [0.644, 0.202, 23.446], [7.92, 3.622, 17.625], [4.179, 5.869, 19.835], [0.664, 0.859, 17.945], [5.892, 9.546, 23.884], [3.892, 6.445, 15.079], [9.394, 4.298, 23.877], [9.081, 5.542, 19.489], [2.268, 3.824, 18.286], [7.553, 7.86, 17.86], [0.443, 6.572, 19.652], [5.894, 1.486, 23.817], [7.644, 3.986, 22.06], [5.89, 6.737, 23.825], [7.558, 1.306, 13.528], [1.544, 8.026, 15.288], [0.96, 8.706, 9.918], [2.132, 3.657, 14.596], [2.199, 0.953, 15.4], [3.896, 8.335, 12.841], [6.053, 4.766, 13.772], [6.654, 7.408, 15.301], [2.38, 0.499, 17.132], [9.668, 9.124, 16.872], [5.934, 0.94, 16.063], [0.642, 8.371, 13.813], [0.368, 3.601, 17.8], [0.014, 5.155, 15.34]]}, "structure_after_r2SCAN": {"cell_angstrom": [10.5, 10.5, 29.0], "elements": "Si Si O O O Si O Si Si O O Si O O Si O O O O O O Si O O Si Si Si Si O O O Si O O O O Si O Si O O O O O Si O O O Si O O Si O Si O O Si O O O Si O Si O O O O O Si O Si O Hf O Hf O O O O O O O O O Hf Hf Hf Hf O O O O O O O Hf Hf Hf O O O O O Hf Hf O O O O Hf O Hf O O O Hf O Hf Hf O Hf O O Hf O O O O Hf Hf Hf O Hf O O O O O Hf O Hf O O O O O Rb O O Rb O Rb Ga Rb Rb Ga O Rb", "tags": "11010011101110000100101101000010011000100000001101111100010111110011101111111111112121212122211211222122222122221212212212121221212111212111122211111111111111", "positions_angstrom": [[7.508, 4.503, 12.958], [5.719, 7.521, 9.408], [6.332, 1.3, 5.116], [1.202, 3.345, 11.325], [5.314, 8.679, 8.323], [4.929, 1.329, 5.97], [6.394, 2.172, 9.846], [7.695, 3.1, 10.22], [2.95, 1.802, 14.21], [9.841, 3.925, 6.843], [3.828, 2.766, 10.588], [6.801, 0.216, 12.627], [0.351, 6.712, 12.435], [1.359, 10.039, 5.362], [8.41, 9.022, 7.31], [3.289, 8.158, 5.543], [5.456, 6.79, 6.339], [7.214, 4.061, 11.412], [3.045, 9.826, 7.555], [9.927, 9.384, 6.881], [4.461, 6.664, 9.928], [8.284, 3.799, 7.305], [0.814, 0.888, 10.644], [9.613, 1.893, 15.296], [10.483, 0.13, 6.008], [9.288, 7.146, 12.561], [7.74, 1.018, 5.89], [6.879, 6.454, 7.034], [4.402, 2.863, 6.05], [0.426, 1.409, 6.878], [10.347, 1.321, 12.952], [3.821, 6.833, 6.322], [3.861, 0.31, 5.279], [4.378, 0.257, 9.797], [8.782, 3.583, 13.479], [8.003, 7.577, 6.705], [0.567, 2.962, 7.269], [3.082, 6.84, 7.8], [0.258, 2.413, 10.377], [7.867, 2.301, 6.877], [8.279, 9.181, 8.902], [9.19, 0.723, 5.137], [6.716, 6.516, 8.653], [3.444, 5.372, 5.695], [4.472, 10.071, 8.329], [1.948, 3.514, 6.695], [9.139, 2.424, 10.623], [1.224, 9.499, 12.435], [2.856, 9.693, 5.925], [8.172, 6.012, 12.863], [5.524, 1.048, 11.981], [3.465, 5.76, 9.01], [6.423, 8.234, 10.639], [9.134, 2.005, 13.771], [8.104, 3.951, 8.896], [0.556, 2.949, 8.887], [3.469, 4.04, 6.645], [9.388, 8.179, 13.826], [7.447, 10.14, 6.672], [6.328, 9.543, 13.542], [5.005, 1.62, 10.572], [2.524, 1.283, 12.682], [2.741, 3.892, 11.182], [3.385, 4.574, 12.467], [3.98, 4.497, 8.15], [5.157, 0.792, 7.503], [2.452, 5.12, 10.057], [7.763, 10.322, 11.306], [1.119, 0.597, 12.258], [7.414, 4.981, 6.609], [7.889, 8.954, 10.505], [8.951, 7.913, 11.122], [7.995, 3.598, 19.215], [2.56, 4.848, 19.328], [8.164, 0.293, 19.496], [4.619, 3.504, 18.824], [3.169, -0.427, 19.477], [9.432, 2.1, 19.66], [1.316, 6.594, 17.56], [3.756, 1.504, 17.462], [6.655, 5.094, 19.372], [9.95, -0.477, 19.775], [2.844, 9.044, 23.537], [4.493, 2.304, 14.36], [2.841, 2.36, 22.011], [9.849, 1.987, 17.228], [6.341, 7.609, 22.017], [8.02, 6.723, 19.272], [4.592, 6.205, 21.531], [6.593, 2.113, 19.874], [9.843, 9.04, 23.542], [8.091, 8.727, 21.724], [2.841, 0.984, 23.484], [9.918, 7.39, 19.911], [5.855, -0.245, 18.998], [4.594, -0.306, 23.109], [3.04, 6.89, 16.379], [1.32, 0.288, 19.606], [2.842, 6.234, 23.487], [1.092, 8.727, 21.721], [1.095, 6.206, 21.53], [6.203, 7.635, 19.914], [1.092, 3.477, 21.719], [6.342, 2.36, 22.012], [8.093, -0.307, 23.11], [2.84, 3.792, 23.538], [8.09, 6.207, 21.531], [3.257, 4.717, 16.426], [4.591, 0.956, 21.528], [8.092, 4.944, 23.11], [1.094, 0.955, 21.526], [9.842, 2.36, 22.011], [8.531, 0.472, 17.623], [6.343, 3.788, 23.54], [2.626, 2.04, 19.857], [4.592, 4.944, 23.112], [8.093, 0.956, 21.527], [4.076, 4.378, 14.348], [1.093, 4.943, 23.109], [9.842, 6.23, 23.484], [4.5, 8.58, 18.978], [4.592, 3.478, 21.723], [3.123, 7.402, 19.943], [9.842, 7.61, 22.015], [4.563, 6.723, 17.907], [4.595, 8.73, 21.72], [9.842, 0.98, 23.48], [3.56, 8.92, 17.078], [2.843, 7.61, 22.014], [4.626, 1.406, 19.339], [1.093, -0.306, 23.107], [8.262, 3.208, 17.371], [4.57, 5.481, 19.477], [1.077, 0.516, 17.62], [6.341, 9.038, 23.546], [4.119, 6.386, 14.766], [9.843, 3.79, 23.538], [9.442, 5.021, 19.22], [2.755, 3.41, 17.84], [8.004, 7.354, 17.546], [0.784, 5.949, 19.305], [6.343, 0.978, 23.479], [8.093, 3.478, 21.721], [6.339, 6.229, 23.486], [7.737, 1.267, 13.456], [1.744, 7.771, 15.057], [0.964, 8.366, 9.827], [2.225, 3.21, 14.544], [2.555, 0.462, 15.046], [4.017, 8.472, 12.856], [6.183, 4.53, 13.85], [6.768, 7.296, 15.157], [2.754, 0.077, 16.78], [10.043, 8.746, 16.693], [6.311, 0.965, 15.928], [0.782, 8.157, 13.624], [0.792, 3.331, 17.602], [0.182, 4.943, 15.18]]}, "run_times": ["melt and quench of 2 cells with the learned potential PET-MAD, 64 runs (158 atoms): 2,617 to 5,335 s each on 4 vCPUs (AMD EPYC, Intel Xeon).", "r²SCAN relaxation, 125 runs (158 atoms): 124 to 1,173 s each on 16 vCPUs (AMD EPYC, Intel Xeon).", "HSE06 single point, 4 runs (158 atoms): 615 to 832 s each on 16 vCPUs (Intel Xeon)."]}